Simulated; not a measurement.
{"formula": "CaMnPdGe2", "space_group": "I-4m2", "property": "magnetic moments under pressure", "method": {"name": "r²SCAN, from cells of slightly less and more volume with the shape and atoms relaxed, at 0 K", "program": "dft", "known_error": "In our tests of r²SCAN on three strongly magnetic metals, the net moment's fall with pressure was within 12% of the measured one in two of them, but three times too small in YFe₂, and in 29 crystals whose d ln m/d ln V was 1 or more, another meta-GGA found no magnetic order in half, and typically differed by a factor of two in the rest."}, "notes": ["The remaining notes are on the crystal's structure and ground state.", "r²SCAN can give a metal moments that are too large, or that the real one lacks, and can choose the wrong order."], "caution": "The crystal's structure or ground state is in some doubt; see the notes after the results.", "values": {"log_moment_slope_with_log_volume": 0.49, "hydrostatic_bulk_modulus_GPa": 85.5}, "structure": {"cell": {"a": 4.137, "c": 10.854}, "sites": [["Ca", "2a", 0, 0, 0], ["Mn", "2c", 0, 0.5, 0.25], ["Pd", "2d", 0, 0.5, 0.75], ["Ge", "4e", 0, 0, 0.3855]], "relaxed_in": "r²SCAN", "starting_structure": "a calculated one from the Alexandria database"}, "ground_state": {"method": "r²SCAN", "program": "dft", "energy_above_hull_meV_per_atom": 0, "magnetic_order": "antiferromagnetic"}, "notes_on_the_results": {"notes": ["With 2% less and more volume (steps of 0.02 in ln V), and the shape and atoms relaxed, in the same magnetic order, the pressure changes by +1.79 and −1.63 GPa, which is a bulk modulus of 85.5 GPa. Each 1% of volume changes a by 0.37% and c by 0.25%.", "The integral of the spin density's size, which is 0.90 μB per atom, changes by −1.01% when squeezed and by +0.96% when stretched, so d ln m/d ln V is 0.49.", "The remaining notes are on the crystal's structure and ground state.", "In its magnetic order, a distortion strains the crystal by up to 0.4%, which is averaged out in the structure that is given."]}, "run_times": {"this_property": ["r²SCAN relaxation in a fixed cell, 7 runs (10 atoms, 480 k-points, spin-polarised): from 33 s (2 steps) to 63 s (4 steps) on 16 vCPUs (AMD EPYC), summing to 5.8 min."]}}